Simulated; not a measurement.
{"formula": "TaNi3", "space_group": "I4/mmm", "property": "phonon-limited electrical resistivity", "method": {"name": "Harmonic phonons and their coupling to the electrons by linear response in r²SCAN, without spin–orbit coupling, and then the Boltzmann equation, whose result our own script scales to the converged plasma energy", "program": "dft", "known_error": "In our tests it gave 0.35 to 1.6 times the measured resistivities of 37 compounds, and typically 0.85 times."}, "notes": ["The mesh of phonons stands for a supercell 13 Å wide. The electrons' smearing of 0.4 eV, with which the phonons were calculated, can hide a weak charge-density wave. For the sums over the Fermi surface, the phonons and their coupling were interpolated onto a much denser mesh.", "The resistivity that is given without an axis is the inverse of the conductivity's mean over directions, the mean free path is a mean too, and the plasma energy a root mean square.", "Spin–orbit coupling is left out, which may matter with Ta.", "In our tests on 20 superconductors, λ in r²SCAN was typically 1.5 times the value inferred from experiment."], "caution": "Some of these results are doubtful; see the notes after them.", "structure": {"cell": {"a": 3.599, "c": 7.416}, "sites": [["Ta", "2a", 0, 0, 0], ["Ni", "2b", 0, 0, 0.5], ["Ni", "4d", 0, 0.5, 0.25]], "relaxed_in": "r²SCAN", "starting_structure": "a measured one from the Crystallography Open Database"}, "values": {"resistivity_300K_microohm_cm": 9.6, "resistivity_by_axis_300K_microohm_cm": {"a": 8.9, "c": 12}, "resistivity_rise_300K_percent_per_K": 0.37, "resistivity_77K_microohm_cm": 1.2, "resistivity_of_8nm_wire_along_best_of_three_axes_300K_microohm_cm": 20, "current_weighted_mean_free_path_300K_nm": 15, "drude_lifetime_300K_fs": 27, "electronic_thermal_conductivity_by_wiedemann_franz_300K_W_per_m_K": 76, "plasma_energy_eV": 4.3, "plasma_energy_by_axis_eV": {"a": 4.5, "c": 4.1}, "root_mean_square_fermi_speed_1e6_m_per_s": 0.49, "states_of_both_spins_at_fermi_level_per_eV_per_atom": 0.37, "electron_phonon_coupling_lambda": 0.16, "transport_electron_phonon_coupling": 0.17, "phonon_energy_below_which_half_of_the_transport_coupling_lies_meV": 21, "phonon_energy_below_which_half_of_the_resistivity_at_77K_lies_meV": 18}, "ground_state": {"method": "r²SCAN", "program": "dft", "energy_above_hull_meV_per_atom": 0, "magnetic_order": "none"}, "notes_on_the_results": {"notes": ["In μΩ cm, the resistivity is 1207 times the transport coupling, λ_tr, over the square of the plasma energy in eV, times 0.94 for how fully 300 K excites the phonons, and times 0.96 for the rest: the current favours the states that scatter least, and the bands change within kT of the Fermi level. The rise with temperature and the value at 77 K are by Ziman's formula, which at 77 K lay 10 to 80% above the full Boltzmann equation in our tests.", "The wire is a square one along a, the best of three directions at right angles, whose walls scatter every electron diffusely. Wires in other directions may differ: in our two tests on cubic metals, they gave up to 7% more in NiAl, and about twice as much in ReO₃.", "The mean free path isn't scaled to the converged plasma energy, and its convergence with the mesh for the Fermi surface wasn't checked. With an eighth of the points on the mesh for the Fermi surface, the resistivity comes out within 1%, and the wire's differs by under 1%. The full mesh's density of states is within 3% of the converged one. The phonons' own mesh wasn't refined. At q = (0.5, 0, 0.5) in the reciprocal axes of the cell that is given, where a distortion would double the primitive cell, the phonons are merely interpolated, so an instability there could be missed."]}, "run_times": {"this_property": ["r²SCAN single point (4 atoms, 200 k-points): 3 s on 4 vCPUs (AMD EPYC 9R45).", "r²SCAN relaxation, 2 runs (4 atoms, 4 steps): 6 s (864 k-points) and 18 s (4,500 k-points) on 4 vCPUs.", "r²SCAN DFPT electron–phonon coupling with its ground state, Boltzmann resistivity and Eliashberg equations (4 atoms, 864 k-points, 32-point q-mesh, 16,384-point fine k- and q-mesh): 37 min on 60 vCPUs (Intel Xeon).", "Together these used 37 vCPU-hours."]}}